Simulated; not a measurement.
{"formula": "AgCd2GaO4", "space_group": "I-42m", "property": "electronic permittivity and Born charges", "method": {"name": "HSE06 perturbation theory, with the ions held, on the structure from r²SCAN", "program": "dft", "known_error": "In our tests of HSE06 on 19 crystals without moments, the electronic permittivity was typically 2% from the measured one, and at worst 35% too low."}, "notes": ["HSE06, or a U, can also open a gap in a crystal that is really a metal, and an insulator's response then doesn't apply to it.", "The indices and the reflectance, at normal incidence, hold well below the gap and above the vibrations, and the polarisability is by Clausius and Mossotti's relation. A single permittivity is a mean over directions, and the single index and the reflectance follow from the mean electronic permittivity. The principal indices are listed lowest first, and the birefringence is their spread.", "Tensors have x along a and y in the plane of a and b, and a Born tensor is that of the atom at its site's listed position, with a row for each direction of the field.", "The structure's stability wasn't tested in HSE06.", "The remaining notes are on the crystal's structure and ground state.", "r²SCAN puts Cu's and Ag's filled d levels too high, so such a compound's gap is typically 0.8 to 1.5 eV too narrow, and can close."], "caution": "Some of these results are doubtful; see the notes after them.", "structure": {"cell": {"a": 5.182, "c": 8.828}, "sites": [["Ag", "2a", 0, 0, 0], ["Cd", "4d", 0, 0.5, 0.25], ["Ga", "2b", 0, 0, 0.5], ["O", "8i", 0.2083, 0.2083, 0.382]], "relaxed_in": "r²SCAN", "starting_structure": "a calculated one, made by putting other elements into a structure from the Materials Project or the Crystallography Open Database and relaxing it with the learned potential PET-OMat"}, "values": {"electronic_permittivity": 4.33, "refractive_index": 2.08, "principal_refractive_indices": [2.056, 2.092, 2.092], "birefringence": 0.036, "reflectance_below_the_gap": 0.123, "electronic_polarisability_Å3_per_formula_unit": 14.9, "electronic_permittivity_tensor": [[4.37, 0, 0], [0, 4.37, 0], [0, 0, 4.23]], "born_charges_e": [{"site": "Ag", "mean": 1.32, "tensor": [[1.45, 0, 0], [0, 1.45, 0], [0, 0, 1.07]]}, {"site": "Cd", "mean": 2.35, "tensor": [[2.38, 0.01, 0], [-0.01, 2.38, 0], [0, 0, 2.31]]}, {"site": "Ga", "mean": 2.73, "tensor": [[2.72, 0, 0], [0, 2.72, 0], [0, 0, 2.73]]}, {"site": "O", "mean": -2.19, "tensor": [[-2.23, -0.09, 0.22], [-0.09, -2.23, 0.22], [0.19, 0.19, -2.1]]}]}, "ground_state": {"method": "r²SCAN", "program": "dft", "energy_above_hull_meV_per_atom": 80, "magnetic_order": "none"}, "notes_on_the_results": {"notes": ["The crystal has no gap in r²SCAN, and a separate run found one of 1.09 eV in HSE06.", "Where the gap without exact exchange is narrow or closed, as it is here, HSE06's electronic permittivity can be far off."]}, "run_times": {"this_property": ["HSE06 single point (8 atoms, 75 k-points): 13 s on 16 vCPUs (AMD EPYC).", "HSE06 DFPT permittivity and Born charges with their ground state (8 atoms, 75 k-points): 6.8 min on 16 vCPUs (AMD EPYC).", "HSE06 DFPT permittivity and Born charges with their ground state (8 atoms, 245 k-points): 37 min on 32 vCPUs (AMD EPYC).", "Together these used 22 vCPU-hours."]}}